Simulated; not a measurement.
{"formula": "Sr2AsH", "space_group": "P2_1/c", "property": "band gap under pressure", "method": {"name": "r²SCAN+rVV10, from cells of slightly less and more volume with the shape and atoms relaxed, at 0 K", "program": "dft", "known_error": "In our tests of r²SCAN on nine mostly stiff crystals without moments, the gap's dE/d ln V was on average 1.0 eV from the measured one and its dE/dP 7 meV per GPa, though a soft crystal's error per GPa can be many times that."}, "notes": ["The remaining notes are on the crystal's structure and ground state.", "The gap in r²SCAN+rVV10 is typically 20 to 30% too narrow, by our tests."], "caution": "Some of these results are doubtful; see the notes after them.", "values": {"gap_slope_with_pressure_meV_per_GPa": -23.3, "gap_slope_with_log_volume_eV": 0.85, "least_direct_gap_slope_with_log_volume_eV": 1.57, "hydrostatic_bulk_modulus_GPa": 36.3}, "structure": {"cell": {"a": 7.348, "b": 8.028, "c": 7.164, "beta": 103.19}, "sites": [["Sr", "4e", 0.0716, 0.1221, 0.263], ["Sr", "4e", 0.4145, 0.7401, 0.4844], ["As", "4e", 0.2988, 0.061, 0.69], ["H", "4e", 0.1379, 0.6545, 0.6307]], "relaxed_in": "r²SCAN+rVV10", "starting_structure": "a calculated one from the Alexandria database"}, "ground_state": {"method": "r²SCAN+rVV10", "program": "dft", "energy_above_hull_meV_per_atom": 16, "band_gap_eV": 1.8, "magnetic_order": "none"}, "notes_on_the_results": {"notes": ["With 2% less and more volume (steps of 0.02 in ln V), and the shape and atoms relaxed, the pressure changes by +0.75 and −0.70 GPa, which is a bulk modulus of 36.3 GPa. Each 1% of volume changes a by 0.44%, b by 0.13% and c by 0.45%, and the angles too.", "The r²SCAN+rVV10 gap changes by −16 meV when squeezed and by +18 meV when stretched, so dE/d ln V is 0.85 eV and dE/dP is −23.3 meV per GPa.", "The least direct gap changes by −31 meV when squeezed and by +31 meV when stretched, so its dE/d ln V is 1.57 eV and its dE/dP is −43.1 meV per GPa.", "A slope of under 1 eV in the volume is within the method's error, so even its sign is unsure."]}, "run_times": {"this_property": ["r²SCAN+rVV10 relaxation in a fixed cell, 9 runs (16 atoms, 90 k-points): from 10 s (2 steps) to 42 s (4 steps) on 16 vCPUs, summing to 4.0 min.", "r²SCAN+rVV10 single point with band energies, 3 runs (16 atoms): from 9 s (24 k-points, bands at 35 k-points) to 13 s (24 k-points, bands at 39 k-points) on 16 vCPUs (Intel Xeon), summing to 33 s.", "Together these used 72 vCPU-minutes."]}}